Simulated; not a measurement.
{"formula": "C6H8Br2O2S", "space_group": "P-1", "property": "effective masses", "method": {"name": "r²SCAN+rVV10 without spin–orbit coupling or phonons, as the bare bands' conductivity masses, averaged over each edge's carriers at 300 K", "program": "The DFT code and BoltzTraP2 26.3.1", "known_error": "We have no test on crystals of molecules, whose masses depend strongly on the functional, and whose real carriers often hop as small polarons."}, "notes": ["A carrier's mass is the harmonic mean over directions.", "The distance to the next band is the least at one k-point, among the states within 0.1 eV of the edge.", "Values are capped at 50 mₑ. A heavier mass is only rough, and the interpolation's noise can make it far too light.", "The remaining notes are on the crystal's structure and ground state.", "In a crystal of molecules, the gap in r²SCAN+rVV10 was typically 35 to 45% narrower than by G₀W₀ in our tests."], "structure": {"cell": {"a": 9.296, "b": 9.555, "c": 12.387, "alpha": 70.11, "beta": 73.65, "gamma": 62.06}, "sites": [["C", "2i", 0.0057, 0.2623, 0.2542], ["C", "2i", 0.0204, 0.2562, 0.3733], ["C", "2i", 0.1204, 0.6364, 0.5603], ["C", "2i", 0.1481, 0.7722, 0.0945], ["C", "2i", 0.1684, 0.1546, 0.408], ["C", "2i", 0.2115, 0.1242, 0.5216], ["C", "2i", 0.2979, 0.0718, 0.3188], ["C", "2i", 0.3166, 0.7708, 0.0521], ["C", "2i", 0.3422, 0.8895, 0.9448], ["C", "2i", 0.3697, 0.573, 0.2353], ["C", "2i", 0.3935, 0.3658, 0.9032], ["C", "2i", 0.4312, 0.6646, 0.1219], ["H", "2i", 0.0189, 0.3683, 0.1894], ["H", "2i", 0.0627, 0.8753, 0.1326], ["H", "2i", 0.1001, 0.6467, 0.4753], ["H", "2i", 0.1064, 0.7451, 0.7495], ["H", "2i", 0.095, 0.7658, 0.0288], ["H", "2i", 0.1086, 0.1713, 0.5867], ["H", "2i", 0.1642, 0.5097, 0.6097], ["H", "2i", 0.2898, -0.0033, 0.5547], ["H", "2i", 0.2512, 1.0133, 0.9453], ["H", "2i", 0.3146, 0.4961, 0.8857], ["H", "2i", 0.3404, 0.6313, 0.3056], ["H", "2i", 0.3769, 0.9443, 0.3527], ["H", "2i", 0.3732, 0.1394, 0.2692], ["H", "2i", 0.354, 0.3035, 0.989], ["H", "2i", 0.4515, 0.4439, 0.2608], ["H", "2i", 0.4648, 0.887, 0.9238], ["O", "2i", 0.0533, 0.6119, 0.3066], ["O", "2i", 0.1318, 0.9458, 0.2696], ["O", "2i", 0.2243, 0.4554, 0.1573], ["O", "2i", 0.254, 0.1102, 0.1029], ["S", "2i", 0.1787, 0.082, 0.2232], ["S", "2i", 0.1829, 0.5878, 0.2085], ["Br", "2i", 0.308, 0.8514, 0.8067], ["Br", "2i", 0.3129, 0.6892, 0.5324], ["Br", "2i", 0.342, 0.2886, 0.7939], ["Br", "2i", 0.3546, 0.2375, 0.5033]], "relaxed_in": "r²SCAN+rVV10", "starting_structure": "a measured one from the Crystallography Open Database"}, "values": {"electron_mass_mₑ": 1.1, "electron_masses_by_direction_mₑ": {"along a": 0.37, "at 25° from [1−1−1]": 17, "at 6° from [01−1]": 25}, "electron_density_of_states_mass_mₑ": 3.9, "effective_density_of_conduction_states_at_300_K_per_cm3": 1.9e+20, "conduction_bottom_at": "Γ", "distance_to_the_next_conduction_band_eV": 0.0, "hole_mass_mₑ": 1.9, "hole_masses_by_direction_mₑ": {"at 6° from a": 0.68, "at 15° from the normal to the ac plane": 14, "normal to the ab plane": "over 50"}, "hole_density_of_states_mass_mₑ": 4.2, "effective_density_of_valence_states_at_300_K_per_cm3": 2.2e+20, "valence_top_at": "Γ", "distance_to_the_next_valence_band_eV": 0.01}, "ground_state": {"method": "r²SCAN+rVV10", "program": "dft", "energy_above_hull_meV_per_atom": 232, "magnetic_order": "none"}, "notes_on_the_results": {"notes": ["Holes, whose edge lies at Γ: 0.68 mₑ at 6° from a, 14.0 at 15° from the normal to the ac plane and 160 normal to the ab plane, with a harmonic mean of 1.94. Their density-of-states mass, with all bands and valleys, is 4.20 mₑ. At the edge's own wavevector, the next band lies 0.10 eV lower. Among the states within 0.1 eV of the edge, that vertical distance falls to about 0.01 eV."]}, "run_times": {"this_property": ["r²SCAN+rVV10 single point with band energies, 7 runs (76 atoms, 12 k-points): from 15 s (bands at 2 k-points) to 4.0 min (bands at 320 k-points) on 16 vCPUs, summing to 9.6 min.", "BoltzTraP2, band interpolation and Boltzmann transport (76 atoms, 9 bands, 748 irreducible k-points): 34 s on 4 vCPUs (AMD EPYC).", "Together these used 2.6 vCPU-hours."]}}